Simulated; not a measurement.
{"formula": "La2Rh4CuGa3", "space_group": "P-4m2", "property": "Bader charges", "method": {"name": "r²SCAN, with Bader's analysis of the density", "program": "our DFT code", "known_error": "In our tests on over 100 crystals, our DFT code's and VASP's mean charges of an element differed by 0.01 e in the median, and by about 0.3 e at most, in perchlorates, where our DFT code's match a calculation with all the electrons."}, "notes": ["Sites are numbered by element in the order of the structure's list, and are given only where an element's atoms differ by 0.05 e or more.", "A Bader charge is not an oxidation state: in a salt it's usually smaller, and in an alloy it also counts how the atoms share the space.", "Our own script averages the atoms' charges, and gives any maximum of the density on a bond between two like atoms of a non-metal or metalloid to those atoms.", "Electrons between the atoms, as in an electride, count as an atom's unless the density has a maximum there."], "values": {"mean_charges_e": {"La": 1.62, "Rh": -0.94, "Cu": -0.08, "Ga": 0.2}, "charges_of_unlike_sites_e": {"Rh1": -0.83, "Rh2": -0.82, "Rh3": -1.06}, "mean_basin_volumes_Å3": {"La": 21.1, "Rh": 21.1, "Cu": 14.5, "Ga": 14.8}}, "structure": {"cell": {"a": 4.279, "c": 10.112}, "sites": [["La", "2g", 0, 0.5, 0.2473], ["Rh", "1a", 0, 0, 0], ["Rh", "1b", 0.5, 0.5, 0], ["Rh", "2g", 0, 0.5, 0.6316], ["Cu", "1c", 0.5, 0.5, 0.5], ["Ga", "1d", 0, 0, 0.5], ["Ga", "2g", 0, 0.5, 0.8775]], "relaxed_in": "r²SCAN", "starting_structure": "a calculated one from the Alexandria database"}, "ground_state": {"method": "r²SCAN", "program": "our DFT code", "energy_above_hull_meV_per_atom": 41, "magnetic_order": "none"}, "run_times": {"this_property": ["Our DFT code, r²SCAN single point with Bader charges (10 atoms, 486 k-points): 62 s on 4 vCPUs (AMD EPYC)."]}}